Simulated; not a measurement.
{"formula": "Sn2P2S6", "space_group": "Pc", "property": "the gap in a hybrid whose share of exact exchange follows the crystal's screening", "method": {"name": "a dielectric-dependent hybrid, starting from the crystal as relaxed in r²SCAN", "program": "dft", "run_in": "DD-r²SCANH with spin–orbit coupling", "in_general": "DD-r²SCANH is r²SCAN with a share 1/ε∞ of exact exchange at every range. Elements beyond Ni bring spin–orbit coupling, except beside some lanthanides. Zero-point motion, narrowing wide gaps by up to 1 eV, is omitted. Allowing for both, over 39 solids (Riemelmoser et al., 2026, Nat. Commun. 17, 8323) its mean error was 0.1 eV for gaps under 4.5 eV and 0.4 above. HSE06 rivals it only below 2 eV. The DFT code gives the permittivity and the levels, and our own scripts find the band edges among them.", "caveats": ["This hybrid has no fitted number, but its authors chose r²SCAN as its base by agreement with measured band gaps, and this crystal may have been among those compared."]}, "notes": ["The DFT code calculated the crystal as relaxed in r²SCAN, with no atom moved, in the dielectric-dependent hybrid DD-r²SCANH, which here is r²SCAN with 15.4% exact exchange at every range."], "values": {"band_gap_by_DD-r²SCANH_in_eV": 3.12, "excess_of_the_least_direct_gap_over_the_band_gap_by_DD-r²SCANH_in_eV": 0.1, "electronic_permittivity_by_r²SCAN": 6.51}, "structure": {"cell": {"a": 6.601, "b": 7.577, "c": 11.885, "beta": 123.88}, "sites": [["Sn", "2a", 0, 0.1042, 0], ["Sn", "2a", 0.4599, 0.3623, 0.5175], ["P", "2a", 0.08, 0.3628, 0.6414], ["P", "2a", 0.3289, 0.1435, 0.7708], ["S", "2a", 0.101, 0.0527, 0.2494], ["S", "2a", 0.3121, 0.4507, 0.1524], ["S", "2a", 0.4889, 0.0681, 0.6723], ["S", "2a", 0.5569, 0.2309, 0.9612], ["S", "2a", 0.8575, 0.2513, 0.4562], ["S", "2a", 0.905, 0.4525, 0.726]], "relaxed_in": "r²SCAN", "starting_structure": "a measured one from the Crystallography Open Database"}, "notes_on_the_results": {"notes": ["That share is the inverse of the electronic permittivity, which by perturbation theory in r²SCAN is 6.51, the mean of the principal values 6.19, 6.29 and 7.05.", "Band gap in DD-r²SCANH, with spin–orbit coupling: 3.12 eV, indirect, from a point near k = (0.16, 0.32, −0.21) to a point near k = (0.5, 0.21, −1). The least direct gap is 3.22 eV, at the zone-boundary point k = (0.5, 0, −1). Without the coupling the band gap is 3.17 eV. The change that the coupling makes was found on a coarser k-mesh. Here k is in the reciprocal axes of the conventional cell."]}, "run_times": {"this_calculation": ["r²SCAN DFPT permittivity and Born charges with their ground state (20 atoms, 36 k-points, further k-points of its own for the field's response): 62 s on 16 vCPUs (AMD EPYC).", "r²SCAN-based global hybrid single point with band energies (20 atoms, 24 k-points, bands at 9 k-points): 3.4 min on 32 vCPUs (Intel Xeon).", "r²SCAN-based global hybrid single point with band energies (20 atoms, 8 k-points, bands at 9 k-points): 2.8 min on 16 vCPUs (AMD EPYC).", "r²SCAN+SOC single point with band energies (20 atoms, 12 k-points, with a search for the band edges over many further k-points): 25 s on 16 vCPUs (AMD EPYC).", "r²SCAN-based global hybrid+SOC single point with band energies (20 atoms, 8 k-points, bands at 4 k-points): 8.7 min on 32 vCPUs (Intel Xeon).", "Together these used 7.6 vCPU-hours."]}}